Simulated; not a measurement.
{"formula": "HoAsO4", "space_group": "I4_1/amd", "property": "electric field gradients and quadrupole couplings", "method": {"name": "r²SCAN", "program": "our DFT code", "known_error": "In our tests on 74 crystals, 83 quadrupole couplings of various elements lay typically 10% from the measured ones, and within 25% four times in five, though small ones can be far off."}, "notes": ["The gradients are for atoms at rest. Vzz is the tensor's principal value of largest size. A coupling is the size of eQVzz/h, for the isotope's tabulated quadrupole moment Q (Stone, IAEA, INDC(NDS)-0833, 2021).", "Any hyperfine field from the 4f moments of Ho is left out.", "The remaining notes are on the crystal's structure and ground state.", "Ho is calculated as trivalent, with its 4f electrons held in the core, so their moment and levels are left out. Its PAW file is pslibrary's, regenerated with an added f projector that was set by agreement with VASP.", "The gap in r²SCAN is usually too narrow, but the 4f levels that are left out, above all Pr's and Tb's, can really lie inside a wide gap, and make the real one narrower still."], "caution": "The crystal's structure or ground state is in some doubt; see the notes after the results.", "values": {"sites": {"Ho": {"Vzz_1e21_V_per_m2": null}, "As": {"Vzz_1e21_V_per_m2": -3.68, "asymmetry": 0.0, "Vzz_axis": "along c", "isotope": "75As", "quadrupole_coupling_size_MHz": 27.7, "highest_NQR_line_MHz": 13.9}, "O": {"Vzz_1e21_V_per_m2": 12.7, "asymmetry": 0.1, "isotope": "17O", "quadrupole_coupling_size_MHz": 7.86, "highest_NQR_line_MHz": 2.35}}}, "structure": {"origin_choice": 2, "cell": {"a": 7.027, "c": 6.264}, "sites": [["Ho", "4a", 0, 0.75, 0.125], ["As", "4b", 0, 0.25, 0.375], ["O", "16h", 0, 0.068, 0.1995]], "relaxed_in": "r²SCAN", "starting_structure": "a calculated one from the Materials Project"}, "ground_state": {"method": "r²SCAN", "program": "our DFT code", "energy_above_hull_meV_per_atom": 0, "magnetic_order_without_4f_moments": "none"}, "notes_on_the_results": {"notes": ["In 10²¹ V/m², Vzz comes out as +0.75 (asymmetry 0.00) at Ho. That isn't given as a value, since the 4f electrons are frozen as a round shell, which leaves out their own gradient.", "By Löwdin's projections, As's p orbital along the axis of Vzz holds 0.65 electrons, and the two across it 0.67 each on average. These counts move charge from anions to cations, so they compare only between sites with like neighbours, and to about 0.03 electron. In our tests an imbalance of under 0.2 electron followed the gradient poorly.", "The remaining notes are on the crystal's structure and ground state.", "Only estimates put some other structures of this formula higher, so one may still be lower. They rest partly on a stored DFT result in our DFT code's r²SCAN+rVV10, shifted by a fit to the scale of our DFT code's r²SCAN, and partly on a structure that a learned potential relaxed, and DFT didn't."]}, "run_times": {"this_property": ["Our DFT code, r²SCAN single point with electric field gradients (12 atoms, 256 k-points): 12 s on 4 vCPUs (AMD EPYC).", "Our DFT code, r²SCAN single point (12 atoms, 256 k-points): 11 s on 4 vCPUs (AMD EPYC).", "Together these used 92 vCPU-seconds."]}}